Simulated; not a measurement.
{"formula": "Sr2P2S6", "space_group": "P2_1/c", "property": "vacancy", "of": {"defect": "S vacancy", "site": ["S", "4e", 0.3602, 0.5037, 0.2589], "charge": 0}, "method": {"name": "r²SCAN supercell, relaxed in a fixed cell", "program": "dft", "known_error": "In 25 pure metals the vacancy's energy was 0.3 eV from the measured one on average and up to 1.1 eV off, and five vacancies other than O's in compounds with a gap were 0.2 to 1.1 eV too low; no alloy or metallic compound was checked, and of magnetic compounds only two oxides, whose O vacancies were 0.3 and 0.9 eV too high."}, "notes": ["It is in a supercell of 60 atoms that repeats every 10.2 Å.", "In the compound the chemical potential of S is at most its element's, and wherever it is lower, the vacancy costs less by as much.", "Only the neutral defect was calculated, though in a crystal with a gap a charged one may cost less.", "An element's sites are numbered in the order in which the structure lists them.", "The remaining notes are on the crystal's structure and ground state.", "The gap in r²SCAN is typically 20 to 30% too narrow, by our tests."], "structure": {"cell": {"a": 6.717, "b": 7.632, "c": 11.436, "beta": 124.27}, "sites": [["Sr", "4e", 0.2092, 0.1132, 0.2493], ["P", "4e", 0.1285, 0.6071, 0.0655], ["S", "4e", 0.0894, 0.2025, 0.9415], ["S", "4e", 0.2794, 0.688, 0.9633], ["S", "4e", 0.3602, 0.5037, 0.2589]], "relaxed_in": "r²SCAN", "starting_structure": "a calculated one from the Materials Project"}, "values": {"formation_energy_with_its_atom_put_in_its_element_eV": 1.47, "the_same_with_no_atom_moved_eV": 1.75, "element_as": "orthorhombic S₈ (space group Fddd)", "change_of_net_moment_muB": 0.0}, "ground_state": {"method": "r²SCAN", "program": "dft", "energy_above_hull_meV_per_atom": 0, "magnetic_order": "none"}, "notes_on_the_results": {"notes": ["Of the sites that DFT relaxed, the cheapest is S3.", "Relaxing moves the nearest atom, P, by 0.24 Å inwards.", "The crystal's gap in r²SCAN is 3.55 eV, and the vacancy leaves no level deep in it, and no free electrons or holes. Its filled levels lie up to about 0.3 eV above the valence band, so any electrons that it frees lie there or lower.", "A learned potential (PET-OMat) gave DFT its first guesses, and found no other low minimum by pushing the atoms around this vacancy. Also relaxed: S2, 0.09 eV higher (its largest move is P's 0.30 Å and its highest filled level lies about 0.3 eV above the valence band); S1, 0.19 eV higher (its largest move is P's 0.34 Å and its highest filled level lies about 0.5 eV above the valence band)."]}, "run_times": {"this_property": ["The learned potential PET-OMat, relaxations of a supercell with a vacancy (59 atoms, 3 defect positions): 45 s on 16 vCPUs (AMD EPYC).", "r²SCAN relaxation in a fixed cell, 5 runs (6 k-points): from 23 s (59 atoms, 4 steps) to 35 s (59 atoms, 8 steps) on 16 vCPUs (AMD EPYC), summing to 2.2 min.", "r²SCAN single point, 13 runs (59 atoms): from 9 s (6 k-points) to 41 s (18 k-points) on 16 vCPUs (AMD EPYC), summing to 5.4 min.", "r²SCAN single point, 2 runs (20 atoms): 10 s (18 k-points) and 27 s (54 k-points) on 4 vCPUs (AMD EPYC).", "Together these used 2.3 vCPU-hours.", "Its runs, timed or not, include those on the perfect crystal, but not any shared ones behind its element's energy."]}}